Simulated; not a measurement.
{"formula": "Au2Am(SO4)4", "space_group": "C2/m", "property": "magnetic ordering temperature, exchange couplings and magnons", "method": {"name": "r²SCAN fit to collinear orders' energies, with a classical Monte Carlo", "program": "The DFT code and UppASD 6.0.2", "known_error": "On insulators in our tests, it came within a quarter of the measured ordering temperature for 8 of 17, and was mostly too high."}, "notes": ["These values belong to the calculated collinear order, which may well not be the real one, and another order would have others.", "The Curie–Weiss temperature is much rougher than an ordering temperature, and can have the wrong sign where couplings compete.", "An element's sites are numbered as they come in the structure.", "The remaining notes are on the crystal's structure and ground state.", "Nearly all the compounds of Am from which the hull is built are copies of like elements' compounds, so a missing competing phase is likelier than usual.", "A partly filled 5f shell has several states in r²SCAN, and a calculation can end in one that is up to 0.1 eV per atom above the lowest, with another gap and another ranking of the magnetic orders. In our tests against measurement, r²SCAN bound trivalent americium too weakly, by about 0.8 eV for each Am atom, and tetravalent by 0.4. So it can make americium divalent where it really isn't.", "The ground state's moments on americium are the spins alone, without the orbital moments that spin–orbit coupling brings. In trivalent americium, the usual kind, the orbital moment cancels the spin, so americium may really have no moment.", "r²SCAN puts the filled 5f levels of americium too high and the empty ones too low, so the real gap may be much wider than r²SCAN's, as it was by 1.5 to 2 eV in our tests of three dioxides.", "r²SCAN can choose the wrong magnetic order, or give one to a crystal that really has none."], "caution": "The crystal's structure or ground state is in some doubt; see the notes after the results.", "values": {"curie_temperature_K": null}, "structure": {"cell": {"a": 8.999, "b": 8.978, "c": 8.631, "beta": 108.68}, "sites": [["Au", "2a", 0, 0, 0], ["Au", "2b", 0, 0.5, 0], ["Am", "2c", 0, 0, 0.5], ["S", "8j", 0.1714, 0.2514, 0.2391], ["O", "8j", 0.0255, 0.3499, 0.1782], ["O", "8j", 0.1434, 0.1613, 0.3672], ["O", "8j", 0.1828, 0.1583, 0.1009], ["O", "8j", 0.1884, 0.1566, 0.7048]], "relaxed_in": "r²SCAN", "starting_structure": "a guess, made by putting other elements into another crystal's structure, with its cell estimated from like compounds, by learned potentials and a fit to DFT's volumes"}, "ground_state": {"method": "r²SCAN", "program": "dft", "energy_above_hull_meV_per_atom": 3, "magnetic_order": "ferromagnetic", "kind_of_order_is_decided_in_this_method": false}, "notes_on_the_results": {"notes": ["Because of the f moments of Am, none of the figures below is given as a value.", "The couplings are from the energies of collinear orders, with the relaxed crystal held. 15 runs were made, in cells of up to 46 atoms, of which 2 are left out, for moments that changed their sizes or directions. The k-meshes have 30 to 64 points.", "They are fitted to E = −Σ J e·e over pairs of unit vectors, so a positive J favours parallel spins. There are 7 couplings, out to 8.6 Å, which take in those of longer bonds. Of the couplings, 5 are too small to tell from none, and taken as none. The fit has no separate term for one bond within that reach, at 8.45 Å, so its coupling is either missing or taken in by others. The fit misses the energies by 0.21 meV per spin, where those energies span 4.3 meV per spin. So large a misfit could hide weak couplings that matter, so the results are rough. The spins are Au1 1.0 and Am 6.0 μB, by the orders' net moments. Spin–orbit coupling is left out, and the functional describes the f moments of Am badly, so what follows may be far from the truth.", "The chief couplings in meV, each with the first atom's number of such neighbours: Au1–Am +1.92 (4 at 6.83 Å); Au1–Au1 −0.44 (2 at 8.63 Å).", "All of one atom's couplings add up to: Au1 +6.81, Am +7.68 meV.", "Cooled in UppASD, the model ends in a spiral with a period of about 14 Å, 0.44 meV per spin below this order. That gain is 10.7% of the cooled state's energy. In that state the Au1–Au1 pairs at 8.63 Å that are parallel in this order have a mean cosine of −1.00.", "In a classical Monte Carlo (UppASD) the cooled state orders at 20 K, against 31 K in mean field. That state isn't the collinear order that was calculated. The Curie–Weiss temperature is +9.5 K for these classical spins.", "With the same couplings, quantum spins that all had one S would have mean-field and Curie–Weiss temperatures (S + 1)/S times as large as these classical ones. But the model's moments differ in size, and if the real spins do too, no such factor holds.", "The remaining notes are on the crystal's structure and ground state.", "The magnetic order is undecided, since the lowest states are too close to rank with confidence."]}, "run_times": {"this_property": ["r²SCAN single point, 15 runs (spin-polarised): from 34 s (23 atoms, 64 k-points) to 3.3 min (46 atoms, 32 k-points) on 16 vCPUs (Intel Xeon), summing to 24 min.", "UppASD, classical Heisenberg Monte Carlo temperature scan with the model's ground state (2 spins and 5 couplings per cell, supercells of some thousands of spins): 26 s on 16 vCPUs (Intel Xeon).", "Together these used 6.6 vCPU-hours."]}}